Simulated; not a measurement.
{"formula": "Ba7HfN6", "space_group": "Pbcn", "property": "relaxed structure and formation energy", "method": {"name": "r²SCAN", "program": "dft", "known_error": "On compounds other than oxides and halides in our tests, it missed measured formation enthalpies by 0.06 eV per atom and volumes by 1.6% on average. Its competing phases and elements may have used any of our builds. Put on one zero, their energies agreed within 0.13 meV per atom in nine of ten, but about one magnetic run in fifty ended in another state."}, "notes": ["The values with spin–orbit coupling rest on a further run, with no atom moved. All the others leave it out.", "The hull is built from a list of measured and predicted phases of these elements, in the same method. Most of those were relaxed by a learned potential and then loosely by DFT, which in a few left the potential's cell as it was.", "In our tests the cohesive energies of 22 transition metals missed by 0.4 eV per atom on average, and a compound carries its elements' errors in proportion.", "A label such as Ba1 counts that element's sites, in the structure's order.", "The formation energy is relative to bcc Ba, hcp Hf and N₂ molecules.", "Our list of phases has no other structure of this formula, so none was compared.", "The relaxed crystal is itself among the listed phases, one from the Materials Project.", "The gap in r²SCAN is typically 20 to 30% too narrow, by our tests."], "structure": {"cell": {"a": 12.412, "b": 7.116, "c": 14.729}, "sites": [["Ba", "4c", 0, 0.0562, 0.25], ["Ba", "8d", 0.0194, 0.2428, 0.5246], ["Ba", "8d", 0.2149, 0.3933, 0.1174], ["Ba", "8d", 0.2446, 0.2272, 0.3709], ["Hf", "4c", 0, 0.5633, 0.25], ["N", "8d", 0.0411, 0.3912, 0.3573], ["N", "8d", 0.1255, 0.2576, 0.7124], ["N", "8d", 0.1669, 0.0655, 0.993]], "relaxed_in": "r²SCAN", "before_relaxation": {"source": "a calculated one from the Materials Project", "space_group": "Pbcn", "cell": {"a": 12.513, "b": 7.276, "c": 14.957}, "sites": [["Ba", "4c", 0, 0.0551, 0.25], ["Ba", "8d", 0.0087, 0.2425, 0.5268], ["Ba", "8d", 0.2184, 0.4157, 0.1217], ["Ba", "8d", 0.2333, 0.2604, 0.3725], ["Hf", "4c", 0, 0.5628, 0.25], ["N", "8d", 0.0237, 0.391, 0.3591], ["N", "8d", 0.1295, 0.2634, 0.718], ["N", "8d", 0.1654, 0.0284, 0.9856]]}}, "values": {"formation_energy_eV_per_atom": -0.869, "energy_above_hull_meV_per_atom": 33, "cohesive_energy_eV_per_atom": 4.39, "band_gap_eV": 1.58, "gap_is_direct": false, "least_direct_gap_eV": 1.6, "density_g_per_cm3": 6.25, "volume_Å3_per_atom": 23.23, "magnetic_order": "none", "formation_energy_with_spin_orbit_eV_per_atom": -0.87, "band_gap_with_spin_orbit_eV": 1.56, "least_direct_gap_with_spin_orbit_eV": 1.58, "dimensions_of_bonding": 3, "is_polar": false, "nearest_neighbours_Å": {"Hf–N": 2.06, "Ba–N": 2.57}, "neighbours": {"Ba1": "4 N (2 at 2.78 and 2 at 2.91 Å) [BaN₄, with angles of 70, 73, 131 and 132°]", "Ba2": "5 N at 2.65 to 3.22 Å", "Ba3": "5 N (2 at 2.65 and 3 at 3.03 to 3.20 Å, the nearest two 98° apart)", "Ba4": "5 N (4 at 2.57 to 2.92 and 1 at 3.58 Å) and 3 Ba (2 at 3.56 and 1 at 3.60 Å)", "Hf": "4 N (2 at 2.06 and 2 at 2.09 Å) [HfN₄ tetrahedron, angles 105 to 112°]", "N1": "1 Hf at 2.06 Å and 6 Ba at 2.69 to 3.58 Å", "N2": "1 Hf at 2.09 Å and 5 Ba at 2.65 to 3.07 Å", "N3": "6 Ba at 2.57 to 3.03 Å"}, "shortest_distances_of_other_pairs_Å": {"Ba–Hf": 3.51}, "lowest_mixture_of_other_formulas": [{"formula": "Ba12N7", "space_group": "P2/m", "share_of_atoms": 0.479, "formation_energy_eV_per_atom": -0.624, "structure_is_from": "our own calculations"}, {"formula": "Ba5Hf2N6", "space_group": "P-1", "share_of_atoms": 0.464, "formation_energy_eV_per_atom": -1.216, "structure_is_by_analogy": true}, {"formula": "BaN2", "space_group": "C2/c", "share_of_atoms": 0.057, "formation_energy_eV_per_atom": -0.68, "structure_is_from": "the Materials Project"}], "energy_above_that_mixture_meV_per_atom": 33}, "notes_on_the_results": {"notes": ["DFT reaches this structure both by itself and after a learned potential has taken the relaxation's first steps. No distortion of lower symmetry was looked for, except any that an order of spins or orbitals brings, so the crystal may be unstable against one.", "Through its 4 to 5 N, each Ba shares edges with 0 to 7 Ba and 1 to 2 Hf, and corners with 10 to 18 Ba (Ba–N–Ba 82 to 171°) and 0 to 1 Hf. Through its 4 N, Hf shares edges with 8 Ba, and corners with 6 Ba.", "No moments survive from a start with parallel spins.", "The band gap is indirect, from a point near k = (0.32, 0.06, 0) to Γ. At their nearest, the two edges' k-points lie 0.17 Å⁻¹ apart. The least direct gap lies at Γ. Here k is in the reciprocal axes of the conventional cell."]}, "run_times": {"relaxation_and_ground_state": ["The learned potential PET-MAD, first guess at the structure, which DFT may not use (56 atoms): 19 s on 4 vCPUs (Intel Xeon).", "r²SCAN single point, 3 runs (56 atoms): from 40 s (8 k-points, spin-polarised) to 49 s (36 k-points) on 16 vCPUs (Intel Xeon), summing to 2.2 min.", "r²SCAN single point (56 atoms, 6 k-points): 35 s on 4 vCPUs (Intel Xeon).", "r²SCAN relaxation, 2 runs (56 atoms): 11 s (4 k-points, 6 steps) and 75 s (8 k-points, 9 steps) on 16 vCPUs.", "r²SCAN single point with band energies, 4 runs (56 atoms, 8 k-points): from 36 s (bands at 14 k-points) to 2.5 min (bands at 53 k-points) on 16 vCPUs (Intel Xeon), summing to 4.6 min.", "r²SCAN+SOC single point with band energies (56 atoms, 6 k-points, bands at 15 k-points): 54 s on 16 vCPUs (AMD EPYC).", "Together these used 2.5 vCPU-hours."]}}